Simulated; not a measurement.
{"material": "amorphous Zr₇₇Al₂₃ oxide", "nominal_atomic_percent": {"Al": 7.97, "O": 65.34, "Zr": 26.69}, "how_its_cells_were_made": "The learned potential PET-MAD-S 1.6 cooled 6 melts of about 100 atoms (starting temperature 3200 to 3900 K) at 70 to 85 K/ps, with its pressure corrected to DFT's, to 45% of their starting temperature, and then to 300 K in a few ps. VASP, in r²SCAN+rVV10 without spin, then relaxed each glass's atoms and volume at 0 K. Springs kept the hot anions from pairing. So fast a quench leaves more disorder than a real glass has, and the composition may really crystallise or unmix.", "cell": "Number 2 of 6. One cell's values scatter about the glass's.", "atoms_in_the_cell": {"Al": 8, "O": 66, "Zr": 27}, "structure": {"method": "A learned potential's quench, last relaxed in r²SCAN+rVV10 by our DFT code.", "cubic_cell_side_angstrom": 10.628, "positions_angstrom": {"Al": [[0.42, 0.41, 1.3], [6.56, 8.62, 5.8], [9.63, 4.37, 6.69], [3.37, 4.81, 7.98], [7.99, 1.71, 2.68], [0.53, 7.81, 4.04], [1.93, 2.69, 1.82], [10.24, 1.39, 6.91]], "O": [[6.83, 4.95, 8.45], [8.4, 8.5, 5.88], [7.24, 1.96, 8.4], [1.07, 1.41, 2.9], [6.56, 2.72, 2.79], [3.0, 9.57, 3.21], [2.46, 8.24, 7.52], [10.48, 8.35, 8.17], [6.5, 9.57, 7.39], [2.09, 7.37, 4.86], [5.72, 0.59, 10.09], [8.85, 0.29, 6.74], [7.02, 5.95, 0.28], [5.54, 4.99, 2.35], [2.14, 3.27, 8.05], [6.46, 6.79, 5.74], [8.45, 10.38, 9.61], [6.29, 2.83, 5.6], [0.73, 1.57, 5.6], [2.83, 8.96, 0.43], [5.2, 9.61, 1.5], [4.08, 5.12, 9.57], [5.87, 3.5, 0.26], [4.69, 4.95, 4.97], [7.61, 7.49, 8.8], [4.91, 1.03, 7.35], [2.37, 5.6, 6.78], [3.61, 3.09, 2.17], [2.74, 5.78, 1.86], [8.94, 1.34, 4.18], [0.36, 9.56, 4.55], [7.19, 0.07, 2.7], [10.05, 5.62, 7.88], [8.72, 3.87, 10.27], [4.72, 8.76, 5.65], [8.17, 4.94, 5.87], [4.59, 3.57, 7.47], [7.96, 1.59, 0.8], [2.19, 1.0, 0.87], [10.61, 1.83, 0.3], [7.83, 5.83, 2.88], [1.89, 3.75, 0.23], [0.33, 9.53, 0.21], [4.62, 7.45, 3.36], [4.74, 6.92, 0.72], [0.22, 1.04, 8.52], [3.08, 2.74, 4.9], [9.68, 10.27, 2.17], [0.88, 3.99, 2.51], [0.96, 7.49, 2.27], [4.61, 1.04, 3.85], [3.73, 2.07, 9.89], [6.96, 8.31, 3.78], [9.42, 8.01, 3.35], [1.59, 6.74, 10.03], [0.01, 4.17, 5.32], [7.72, 8.4, 1.07], [8.98, 3.26, 2.55], [2.85, 0.11, 6.2], [2.78, 10.51, 8.99], [6.74, 10.36, 5.06], [4.75, 8.55, 9.14], [9.76, 6.38, 0.43], [4.69, 6.22, 7.41], [9.46, 2.87, 7.54], [10.31, 6.8, 5.28]], "Zr": [[7.11, 10.35, 0.64], [1.69, 2.01, 9.6], [1.92, 0.17, 4.43], [8.57, 5.72, 9.42], [3.13, 7.79, 2.0], [5.55, 6.73, 9.35], [9.75, 8.29, 1.34], [5.23, 9.89, 3.56], [5.51, 2.61, 9.18], [0.97, 5.49, 0.97], [4.88, 3.16, 3.82], [8.71, 9.9, 4.14], [8.31, 6.66, 4.69], [3.89, 0.04, 0.14], [10.47, 2.89, 3.92], [0.91, 6.93, 6.87], [9.01, 1.9, 9.6], [6.33, 7.04, 2.11], [3.16, 2.1, 6.65], [1.62, 8.65, 9.4], [7.43, 4.16, 1.5], [3.92, 6.77, 5.44], [4.22, 9.64, 7.52], [4.16, 4.63, 0.91], [6.85, 1.13, 6.54], [8.56, 9.13, 7.99], [6.19, 4.81, 6.5]]}}, "density": {"method": "The volume that VASP's r²SCAN+rVV10 gave after the learned potential's quench.", "known_error": "It was 4% from the measured density (root mean square) in 45 oxide glasses and dense films.", "g_per_cm3": 5.17}, "thermal_conductivity": {"method": "Calculated by the harmonic theory of Allen and Feldman, in r²SCAN+rVV10 without spin, by our plane-wave PAW DFT code. That relaxed the cell's atoms again at its volume, to 0.003 eV/Å, and found its force constants by perturbation theory, at 500 eV and Γ. They were interpolated to 4×4×4 wavevectors, with the long-ranged forces of the Born charges. A mode's diffusivity sums its couplings to the others by the heat flux, and we gave that sum's delta function a Gaussian's standard deviation of 1.2 meV, which is four spacings of the lower half of the modes. The modes have Bose–Einstein statistics, and the structure is frozen at every temperature. Anharmonicity, the long free paths of sound waves, any electrons' heat and a film's interfaces are left out.", "known_error": "It usually reads low, and it failed its check on films. For about 55 bulk oxide glasses at room temperature, it gave a median 0.8 of the measured value, and 0.65 to 1.1 for eight in ten. About a quarter of those were measured as diffusivities, which we multiplied by our own heat capacities. For 19 oxide and nitride films the median was 0.8 too, but that range was 0.5 to 1.6, and it predicted the changes between one laboratory's films no better than assuming none. In–Zn and In–Ga–Zn oxides read 0.45 to 0.75, and no oxide of Hf or Zr could be checked. Other temperatures are nearly unchecked, and the cold values can be much lower still, as Si₃N₄'s was at 100 K.", "at_300_k_w_per_m_k": 1.05, "along_x_y_and_z_at_300_k_w_per_m_k": [1.05, 1.09, 0.995], "by_temperature_w_per_m_k": {"100 K": 0.482, "150 K": 0.699, "200 K": 0.856, "250 K": 0.967, "300 K": 1.05, "400 K": 1.14, "500 K": 1.2, "600 K": 1.23}}, "dielectric_response": {"method": "Perturbation theory in r²SCAN+rVV10 by our DFT code, on a shifted 2×2×2 mesh, with the ions' part from the harmonic modes at Γ. One soft mode can dominate that part in a cell.", "known_error": "These weren't themselves checked against measurements. In 356 oxide cells both constants were a median 2% above those of a method in VASP, whose static constant erred by about 25% against measured oxides. That one was 1.6 to 1.8 times too high for five of nine films with much La or Zr, and only 0.4 to 0.6 of the four highest measured constants, those of Nb₂O₅, SrTa₂O₆, LaLuO₃ and a bismuth borate.", "electronic_dielectric_constant": 4.45, "static_dielectric_constant": 21.9, "mean_born_charges_e": {"Al": 2.97, "O": -2.47, "Zr": 5.15}}, "run_times": ["r²SCAN+rVV10 relaxation, perturbation theory with a field and Allen–Feldman sums in our DFT code (101 atoms): 577 s on 16 vCPUs (AMD EPYC)."]}